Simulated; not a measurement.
{"formula": "Nb3In", "space_group": "P4/mmm", "property": "optical response and colour of a metal", "method": {"name": "r²SCAN", "program": "dft", "known_error": "In our tests on 21 metals, its reflectance near 633 nm missed the measured one by 4 percentage points in the median, but by 19 to 28 in copper, TiN and AuAl₂, and in an earlier test by 38 in VN."}, "notes": ["The spectrum is that of independent particles, without local fields or spin–orbit coupling. The free electrons' damping isn't calculated, but taken as 0.1 eV. The transitions between bands are smeared by 0.1 eV, and their lifetimes, which would smooth peaks and dips, are left out.", "A reflectance is a flat surface's at normal incidence, and the colour is that of its mirror reflection in daylight. They and ε are means over polarisations. The film is free-standing and has that mean ε, and the sunlight is AM1.5G. The sphere is far smaller than the wavelength, and a value for a range is a mean over photon energy. The dip is the lowest clear local minimum from 390 to 750 nm, and its place is only rough.", "The lowest plasmon is taken as the first energy at which ε₁ rises through zero with an ε₂ under 2, or under 5 if that zero is sharp. The strongest peak of energy loss can lie far higher. Over 8 eV ε₁ often grazes zero, so the plasmon can be many eV wide, and another zero could have counted. Its energy hasn't been tested against measurement."], "caution": "The crystal's structure or ground state is in some doubt; see the notes after the results.", "structure": {"cell": {"a": 4.524, "c": 3.645}, "sites": [["Nb", "1a", 0, 0, 0], ["Nb", "2e", 0, 0.5, 0.5], ["In", "1c", 0.5, 0.5, 0]], "relaxed_in": "r²SCAN", "starting_structure": "a calculated one from the Alexandria database"}, "values": {"unscreened_plasma_energy_of_free_electrons_eV": 3.96, "least_unscreened_plasma_energy_over_polarisations_eV": 3.52, "polarisation_of_plasmon_and_onset": "along c", "lowest_plasmon_eV": 18.75, "interband_onset_eV": null, "reflectance_percent": {"450 nm": 53, "550 nm": 61, "633 nm": 61, "650 nm": 61}, "permittivity_at_633_nm": {"ε1": -1.3, "ε2": 31}, "dip_in_reflectance": {"wavelength_nm": 420, "reflectance_percent": 52}, "interband_ε2": {"0.5 eV": 54, "0.75 eV": 49, "1 eV": 46, "1.25 eV": 43, "1.5 eV": 35, "2 eV": 30, "3 eV": 21, "5 eV": 8.2}, "plasmonic_quality_−ε1/ε2_at_633_nm": 0.04, "colour_CIELAB": {"L*": 82, "a*": -1, "b*": 6, "C*": 6}, "sunlight_absorbed_by_an_opaque_piece_percent": 39, "daylight_through_a_10_nm_film_percent": 17, "width_of_hyperbolic_range_eV": 0.0, "absorption_of_a_small_sphere_in_water_um2_per_um3": {"400 to 700 nm": 12, "700 to 1350 nm": 3.6}, "mean_interband_ε2_from_800_to_2500_nm": 45}, "ground_state": {"method": "r²SCAN", "program": "dft", "energy_above_hull_meV_per_atom": 25, "magnetic_order": "none"}, "notes_on_the_results": {"notes": ["The free electrons' plasma energy is 3.96 eV (3.5 across c and 4.7 along c). The plasmon is given for light polarised along c, where the crystal conducts best. That polarisation's ε₁ first rises through zero at 0.97 eV, but with an ε₂ of 42 that is too damped to count as a plasmon. The lowest zero that is sharp, or has little loss, is the plasmon at 18.75 eV.", "Up to 8 eV, the mean ε₂ of the transitions between bands has a local peak of 8.4 at 5.9 eV. For light polarised along c, the ε₂ of the transitions between bands is already over 1 at 0.3 eV, the lowest energy that is looked at, so no onset is given. A clear window, in which it stays under 1 just above the plasmon, is looked for only where the plasmon lies under 5 eV.", "At 633 nm, by axis, ε is 0.75 + 31i across c and −5.3 + 31i along c. Depending on the polarisation, it reflects 60% across c and 63% along c, a contrast of 3 points.", "The absorption of a small sphere of it in water has no strong, clear peak between 0.5 and 5 eV, but rises to 63 μm² per μm³ by 5 eV. The sphere's plasmon needs ε₁ near −3.5 and a small ε₂.", "From 1.39 eV to 2.10 eV, ε₁ is negative for one polarisation and positive for another, and that is the widest of several such stretches. But to count as hyperbolic it has to be larger in size than ε₂ in both, and no such range is 0.05 eV wide. Within that stretch it comes nearest at 1.85 eV, where ε is 3.3 + 32i across c and −3.4 + 33i along c.", "The remaining notes are on the crystal's structure and ground state.", "The crystal lies 25 meV per atom above another structure of this formula, one from Alexandria in space group P4/mmm too but with its atoms arranged differently."]}, "run_times": {"this_property": ["r²SCAN single point with independent-particle optics (4 atoms, 768 k-points, 384-point k-mesh for the optics, 66 bands, k·p interpolation between the k-points): 48 s on 4 vCPUs (Intel Xeon)."]}}